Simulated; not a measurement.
{"formula": "Bi2Te3", "space_group": "R-3m", "property": "the elastic constants, and the bulk, shear and Young's moduli", "method": {"name": "small strains, starting from the crystal as relaxed in vdW-DF2", "program": "VASP 6.6.1", "run_in": "vdW-DF2", "as_run": ["VASP strained the relaxed crystal, in vdW-DF2."], "by_quantity": ["bulk modulus: vdW-DF2, Hill's mean"], "in_general": "The cell is strained slightly along each independent direction, its atoms are relaxed, and the elastic constants are read from the stresses, in the ground state's own method and magnetic order. The moduli are Hill's means for a dense polycrystal at 0 K. They say how a perfect crystal gives at first, and nothing of when it yields or breaks. Our DFT code, VASP or ABINIT gives the forces and stresses, and our own scripts fit the constants to them. Outside our DFT code they also relax the atoms, and they correct VASP's stress for its cutoff."}, "notes": ["VASP strained the relaxed crystal, in vdW-DF2."], "values": {"bulk_modulus_in_GPa": 21, "shear_modulus_in_GPa": 12, "Young's_modulus_in_GPa": 31}, "structure": {"cell": {"a": 4.615, "c": 32.841}, "sites": [["Bi", "6c", 0, 0, 0.3984], ["Te", "3a", 0, 0, 0], ["Te", "6c", 0, 0, 0.2153]], "relaxed_in": "vdW-DF2", "starting_structure": "a measured one from the Crystallography Open Database"}, "notes_on_the_results": {"notes": ["Elastic constants in GPa (atoms relaxed under strains of about 1%, x along a and y in the plane of a and b): C₁₁ = 51.8, C₁₂ = 14.3, C₁₃ = 12.9, C₃₃ = 22.1, C₄₄ = 11.2, C₁₄ = −5.7.", "A polycrystal, by Hill's mean: bulk modulus 21.1 GPa, shear modulus 12.4 GPa, Young's modulus 31.1 GPa, Poisson's ratio 0.25."]}, "run_times": {"this_calculation": ["The learned potential PET-OMat, finite-difference Hessian to precondition DFT's relaxation, 5 runs (5 atoms): 8 to 12 s each on 4 vCPUs (AMD EPYC), summing to 55 s.", "VASP, vdW-DF2 relaxation in a fixed cell for the elastic constants, 5 runs (5 atoms, 15×15×15 k-mesh): from 9.8 min (3 steps) to 61 min (5 steps) on 16 vCPUs (AMD EPYC), summing to 3.7 h.", "VASP, vdW-DF2 single point for the elastic constants (5 atoms, 15×15×15 k-mesh): 4.8 min on 16 vCPUs (AMD EPYC).", "Together these used 60 vCPU-hours."]}}